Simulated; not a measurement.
{"material": "amorphous SiO₂/largely crystalline HfO₂ with an oxide layer of Mo", "family": "dipole layers between amorphous silica and largely crystalline hafnia", "design": {"dopant": "Mo", "codopant": null, "share": 50}, "added_cations_1e14_per_cm2": {"Mo": 7.26}, "method": "Learned potentials made this structure. NEP89 quenched the two films, and PET-MAD relaxed them, and then, with every mass set to 25 u, melted the middle of the stack at 5000 K, held it at 3200 K for 4.5 ps, cooled it to 1400 K in 9 ps and then to 100 K, and relaxed it. r²SCAN at 500 eV (PAW, Γ point, dipole correction) then relaxed it for up to 12 steps, towards 0.12 eV/Å. Atoms tagged 0 stayed where the potentials put them, and those tagged 2 moved as one body. The undoped stacks' and crystalline oxides' values were calculated beforehand in the DFT code, with the same PAW files. A threshold shift is the vacuum step of a blank, which is the same stack with a layer of HfO₂, less this stack's.", "check_against_measurements": "This method missed its check: for six elements, differences between mean shifts were 0.32 V off, where 0.25 was allowed and predicting no change gives 0.44. That supports a large change's direction, and not its size. The other quantities are unchecked. No measured shift was compared for Mo.", "limits": "There is no silicon channel, gate metal or fixed charge, and the layer was put at the interface by hand. The potentials have no explicit long-range electrostatics. PET-MAD's energies favour large dipoles more than r²SCAN's do, so it probably exaggerates differences between layers. The slab's free faces can set its gap. The melt's height is fixed by an assumed volume for each oxide, which the added thickness mostly repeats.", "note": "This is one small glass. Its step scatters from glass to glass by 0.6 to 1.2 V, depending on the layer, so only the mean of many is a prediction. A state's shares are as the DFT code divides it among the atoms, and another division would give other shares.", "zero_of_the_shifts": "The blank only adds HfO₂ to HfO₂, which should shift nothing, yet its vacuum step lies 0.26 ± 0.05 V from that of the stack with no layer, for an unknown cause. So the zero of these shifts is unsure by about that much, and those from the blank were mostly more negative than the measured ones. This layer's mean shift is negative from the blank and positive from the stack with no layer, so the calculation doesn't show which way it moves a threshold.", "threshold_shift_of_all_cells_V": {"mean": -0.252, "standard_error": 0.083, "cells": 124, "mean_from_the_stack_with_no_layer": 0.008}, "r2SCAN": {"vacuum_step_hafnia_less_silica_eV": 0.298, "slab_gap_eV": 0.386, "highest_filled_state_shares": {"O": 0.95, "Si": 0.0, "Hf": 0.05, "Mo": 0.0}, "lowest_empty_state_shares": {"O": 0.4, "Si": 0.0, "Hf": 0.0, "Mo": 0.59}, "threshold_shift_V": -2.301, "largest_force_left_eV_per_angstrom": 0.968, "dopants": {"Mo": {"effective_coordination_number": 3.97, "oxygen_bond_angstrom": 1.792, "share_of_its_oxygens_on_Si": 0.11, "share_of_its_oxygens_on_Hf": 0.33}}, "Si_O_Si_bridges": 45, "oxygens_on_one_Si": 6, "O_O_bonds": 0}, "structure_from_the_learned_potentials": {"cell_angstrom": [10.5, 10.5, 32.0], "elements": "O O Si O Si Si Si O O O O Si O O O O O O O Si O Si O Si O Si Si O O Si O Si O O O O O Si O O Si O Si Si O O Si O O O O Si Si O O O Si O Si O O O O O O O O Si O Si Si O Hf O O Hf O Hf O O Hf O Hf O O O O O Hf Hf O O Hf O O O O Hf O O Hf O O O O O O O Hf Hf O O O O Hf O Hf O Hf Hf O O Hf Hf Hf O O Hf O O Hf O Hf O O O O Hf O Hf O O O O O O O O O O O Mo O O Mo O O Mo O O O O O O Mo O O Mo O Mo O Mo O O O Mo", "tags": "01110001101101101001010101101101101111000100010111111011000110001001110122111111122221211221121121211211112212212122222112221121222221112211212111111111111111111111111111111111", "positions_angstrom": [[1.367, 3.552, 9.446], [10.355, 7.543, 11.654], [6.739, 5.074, 9.991], [5.219, 4.556, 12.984], [2.68, 0.043, 7.65], [1.785, 3.06, 7.949], [7.221, 2.867, 6.334], [2.822, 8.692, 14.053], [5.967, 0.612, 13.927], [1.906, 1.447, 7.882], [6.686, 8.471, 11.672], [3.284, 7.174, 13.66], [5.672, 4.278, 9.037], [7.492, 3.275, 17.732], [4.827, 7.182, 13.147], [3.459, 10.0, 8.996], [2.95, 3.339, 13.8], [0.466, 3.497, 7.024], [2.461, 7.602, 8.976], [1.664, 2.315, 13.576], [6.526, 1.433, 5.933], [0.597, 6.298, 12.366], [8.234, 2.994, 7.686], [7.441, 9.761, 11.007], [9.153, 5.465, 6.956], [5.402, 7.48, 11.653], [5.289, 0.762, 12.461], [6.089, 9.77, 7.167], [6.521, 0.516, 11.445], [6.799, 1.752, 14.741], [8.081, 5.749, 9.275], [0.012, 9.112, 11.274], [1.266, 2.513, 11.991], [5.876, 3.805, 6.547], [2.187, 0.815, 13.922], [1.241, 9.719, 12.16], [5.88, 6.198, 10.806], [1.58, 3.801, 11.014], [10.291, 7.312, 8.27], [7.688, 7.738, 7.745], [4.943, 3.433, 7.858], [7.268, 9.53, 15.693], [8.811, 6.591, 8.077], [9.366, 3.856, 6.804], [3.839, 0.305, 6.503], [4.004, 8.118, 11.06], [5.399, 0.698, 6.899], [2.159, 6.625, 12.642], [7.075, 2.904, 13.632], [7.737, 5.413, 13.317], [0.582, 5.013, 11.393], [8.884, 5.691, 14.429], [6.808, 4.22, 12.759], [5.242, 8.067, 8.957], [7.178, 4.046, 11.183], [8.973, 4.482, 15.478], [3.756, 8.474, 9.528], [8.5, 3.417, 5.415], [6.584, 8.789, 8.334], [3.142, 4.184, 11.313], [10.325, 5.951, 13.742], [1.533, 9.385, 7.354], [3.312, 3.668, 7.647], [7.314, 9.8, 9.383], [3.988, 10.291, 12.362], [0.505, 9.265, 9.747], [5.182, 1.82, 8.089], [2.557, 9.984, 13.083], [4.681, 2.21, 12.105], [4.004, 3.596, 12.556], [1.046, 8.33, 8.533], [9.022, 9.794, 11.447], [8.41, 9.787, 25.051], [4.912, 0.722, 26.578], [4.735, 8.333, 18.957], [9.677, 2.744, 16.025], [1.448, 9.523, 22.924], [4.943, 0.423, 21.45], [8.381, 9.607, 22.875], [8.222, 0.877, 18.967], [10.288, 3.206, 22.485], [10.158, 5.654, 24.769], [1.406, 4.535, 25.055], [3.16, 0.399, 24.766], [3.158, 5.646, 24.76], [0.093, 0.666, 16.593], [10.16, 0.404, 24.758], [4.71, 4.322, 22.823], [1.598, 0.273, 21.257], [6.66, 7.122, 26.151], [1.408, 0.721, 26.579], [8.501, 7.045, 22.763], [1.601, 5.546, 21.045], [1.406, 3.163, 26.529], [3.187, 9.525, 20.993], [3.948, 3.708, 16.787], [4.905, 3.164, 26.533], [8.557, 5.624, 21.269], [3.158, 3.12, 24.573], [9.492, 1.915, 20.985], [8.135, 10.424, 21.02], [8.407, 5.974, 26.585], [6.676, 6.278, 21.134], [1.448, 4.357, 22.882], [10.129, 6.566, 16.971], [6.766, 1.247, 21.232], [10.159, 8.377, 24.572], [6.659, 8.376, 24.568], [4.786, 5.485, 21.235], [10.16, 7.124, 26.157], [4.909, 5.973, 26.574], [4.86, 6.959, 22.719], [10.16, 3.128, 24.571], [8.634, 4.326, 22.858], [3.16, 7.119, 26.148], [3.159, 8.372, 24.564], [10.161, 1.871, 26.153], [6.661, 0.403, 24.761], [6.66, 1.869, 26.156], [3.179, 8.13, 22.43], [6.666, 9.124, 20.865], [8.41, 0.721, 26.579], [1.409, 9.786, 25.05], [3.16, 1.869, 26.157], [10.149, 8.306, 22.413], [5.496, 4.95, 19.189], [8.409, 8.416, 26.525], [3.239, 2.877, 22.444], [4.908, 8.414, 26.522], [8.411, 3.163, 26.527], [4.909, 4.531, 25.054], [6.66, 5.65, 24.763], [8.41, 4.538, 25.057], [8.097, 8.146, 17.819], [0.206, 8.896, 18.304], [10.336, 4.481, 20.859], [1.412, 8.414, 26.523], [4.911, 9.785, 25.05], [10.218, 9.832, 21.03], [6.627, 7.949, 22.507], [1.411, 5.973, 26.58], [1.313, 1.803, 22.51], [6.654, 3.124, 24.576], [2.671, 1.155, 17.115], [4.957, 9.444, 22.896], [5.048, 1.579, 18.732], [8.24, 1.57, 15.425], [1.346, 4.456, 16.547], [9.974, 2.917, 18.156], [3.089, 4.23, 20.813], [4.653, 1.582, 22.935], [7.036, 4.892, 18.324], [1.309, 7.05, 22.389], [6.802, 5.84, 16.885], [8.766, 2.486, 19.394], [3.258, 1.5, 20.868], [4.76, 10.118, 16.932], [4.511, 1.345, 17.15], [9.708, 7.249, 20.605], [5.707, 2.082, 15.929], [3.273, 6.764, 20.83], [7.74, 3.789, 20.158], [2.459, 9.046, 17.15], [0.464, 2.654, 14.56], [2.929, 5.045, 16.406], [5.367, 7.755, 16.228], [3.235, 6.117, 14.911], [1.212, 10.431, 17.673], [1.105, 0.718, 19.216], [4.075, 8.185, 17.441], [8.527, 5.819, 18.98], [10.128, 7.141, 18.557], [1.058, 6.26, 19.112], [3.309, 6.43, 17.57], [8.385, 7.133, 15.049], [7.311, 7.963, 16.283]]}, "structure_after_r2SCAN": {"cell_angstrom": [10.5, 10.5, 32.0], "elements": "O O Si O Si Si Si O O O O Si O O O O O O O Si O Si O Si O Si Si O O Si O Si O O O O O Si O O Si O Si Si O O Si O O O O Si Si O O O Si O Si O O O O O O O O Si O Si Si O Hf O O Hf O Hf O O Hf O Hf O O O O O Hf Hf O O Hf O O O O Hf O O Hf O O O O O O O Hf Hf O O O O Hf O Hf O Hf Hf O O Hf Hf Hf O O Hf O O Hf O Hf O O O O Hf O Hf O O O O O O O O O O O Mo O O Mo O O Mo O O O O O O Mo O O Mo O Mo O Mo O O O Mo", "tags": "01110001101101101001010101101101101111000100010111111011000110001001110122111111122221211221121121211211112212212122222112221121222221112211212111111111111111111111111111111111", "positions_angstrom": [[1.367, 3.552, 9.446], [10.452, 7.646, 11.746], [6.727, 5.101, 9.98], [5.282, 4.595, 12.99], [2.68, 0.043, 7.65], [1.785, 3.06, 7.949], [7.221, 2.867, 6.334], [2.819, 8.814, 14.074], [5.833, 1.016, 14.104], [1.906, 1.447, 7.882], [6.763, 8.426, 11.608], [3.361, 7.32, 13.7], [5.672, 4.278, 9.037], [7.523, 4.197, 17.94], [4.888, 7.296, 13.145], [3.459, 10.0, 8.996], [3.049, 3.36, 13.765], [0.466, 3.497, 7.024], [2.461, 7.602, 8.976], [1.658, 2.483, 13.644], [6.526, 1.433, 5.933], [0.696, 6.366, 12.374], [8.234, 2.994, 7.686], [7.475, 9.77, 11.022], [9.153, 5.465, 6.956], [5.429, 7.516, 11.63], [5.324, 0.892, 12.563], [6.089, 9.77, 7.167], [6.577, 0.467, 11.631], [6.799, 2.134, 14.819], [8.081, 5.749, 9.275], [0.059, 9.19, 11.292], [1.202, 2.697, 12.068], [5.876, 3.805, 6.547], [2.065, 0.933, 13.961], [1.297, 9.848, 12.12], [5.824, 6.205, 10.78], [1.607, 3.883, 11.004], [10.291, 7.312, 8.27], [7.688, 7.738, 7.745], [4.943, 3.433, 7.858], [7.682, 9.771, 14.638], [8.811, 6.591, 8.077], [9.366, 3.856, 6.804], [3.839, 0.305, 6.503], [4.031, 8.204, 11.072], [5.399, 0.698, 6.899], [2.248, 6.654, 12.747], [7.314, 3.039, 13.571], [7.736, 5.599, 13.309], [0.698, 5.186, 11.28], [8.935, 5.855, 14.385], [6.884, 4.348, 12.747], [5.242, 8.067, 8.957], [7.234, 4.13, 11.178], [8.972, 4.72, 15.51], [3.756, 8.474, 9.528], [8.5, 3.417, 5.415], [6.584, 8.789, 8.334], [3.181, 4.221, 11.282], [10.389, 5.9, 13.678], [1.533, 9.385, 7.354], [3.312, 3.668, 7.647], [7.314, 9.8, 9.383], [4.009, 10.435, 12.486], [0.505, 9.265, 9.747], [5.182, 1.82, 8.089], [2.544, 10.131, 13.131], [4.784, 2.299, 11.982], [4.068, 3.642, 12.516], [1.046, 8.33, 8.533], [9.058, 9.837, 11.426], [8.61, 10.809, 25.253], [5.112, 1.744, 26.78], [5.256, 9.138, 18.899], [9.68, 3.017, 16.127], [1.658, 10.557, 23.102], [5.097, 1.475, 21.666], [8.612, 10.626, 23.087], [8.276, 1.809, 19.136], [10.474, 4.154, 22.683], [10.357, 6.677, 24.971], [1.606, 5.558, 25.257], [3.36, 1.421, 24.968], [3.358, 6.668, 24.962], [0.22, 1.178, 16.778], [10.36, 1.426, 24.96], [4.884, 5.34, 23.0], [1.79, 1.264, 21.436], [6.86, 8.144, 26.353], [1.608, 1.743, 26.781], [8.744, 8.064, 22.876], [1.698, 6.611, 21.326], [1.605, 4.185, 26.731], [3.388, 10.544, 21.16], [4.118, 4.345, 17.117], [5.105, 4.186, 26.735], [8.785, 6.568, 21.48], [3.358, 4.142, 24.775], [9.682, 2.838, 21.098], [8.346, 11.378, 21.244], [8.607, 6.997, 26.787], [6.883, 7.189, 21.362], [1.594, 5.353, 23.079], [10.363, 7.354, 17.102], [6.946, 2.194, 21.407], [10.358, 9.4, 24.774], [6.859, 9.398, 24.77], [4.931, 6.503, 21.428], [10.36, 8.147, 26.359], [5.109, 6.995, 26.776], [5.05, 7.967, 22.882], [10.36, 4.15, 24.773], [8.83, 5.31, 23.037], [3.36, 8.142, 26.35], [3.359, 9.394, 24.766], [10.36, 2.893, 26.355], [6.861, 1.425, 24.963], [6.86, 2.891, 26.358], [3.396, 9.155, 22.641], [7.02, 9.976, 21.017], [8.61, 1.743, 26.781], [1.609, 10.808, 25.252], [3.359, 2.891, 26.359], [10.416, 9.269, 22.646], [5.664, 5.916, 19.359], [8.608, 9.438, 26.726], [3.392, 3.921, 22.638], [5.108, 9.436, 26.724], [8.611, 4.185, 26.728], [5.108, 5.554, 25.256], [6.86, 6.673, 24.965], [8.609, 5.56, 25.258], [8.305, 9.229, 17.203], [0.483, 9.599, 18.567], [10.534, 5.344, 21.03], [1.611, 9.437, 26.725], [5.11, 10.808, 25.252], [10.42, 10.721, 21.182], [6.839, 8.916, 22.711], [1.611, 6.996, 26.782], [1.481, 2.784, 22.691], [6.854, 4.146, 24.777], [2.82, 1.891, 17.235], [5.187, 10.453, 23.058], [5.188, 2.431, 18.815], [8.142, 1.872, 15.68], [1.586, 5.302, 16.84], [10.051, 3.622, 18.143], [3.224, 5.283, 21.032], [4.815, 2.626, 23.124], [7.211, 5.829, 18.538], [1.583, 8.045, 22.789], [6.985, 6.749, 17.069], [8.923, 3.375, 19.523], [3.413, 2.539, 21.04], [4.988, 11.0, 17.001], [4.623, 2.24, 17.24], [10.356, 7.929, 20.887], [5.744, 2.849, 15.854], [3.39, 7.805, 21.023], [8.0, 4.805, 20.263], [2.764, 9.844, 17.388], [0.543, 2.934, 14.699], [3.191, 5.768, 16.731], [5.565, 8.652, 16.04], [3.463, 6.356, 15.016], [1.405, 11.1, 17.895], [1.292, 1.528, 19.349], [4.464, 9.078, 17.434], [8.728, 6.933, 19.161], [10.462, 7.781, 18.727], [1.394, 6.866, 19.132], [3.695, 7.313, 17.611], [8.628, 7.316, 14.988], [7.535, 8.567, 15.837]]}, "run_times": ["melt and quench of 2 cells with the learned potential PET-MAD, 64 runs (176 atoms): 2,245 to 7,920 s each on 4 vCPUs (AMD EPYC, Intel Xeon).", "r²SCAN relaxation, 128 runs (176 atoms): 134 to 1,519 s each on 16 vCPUs (AMD EPYC, Intel Xeon).", "HSE06 single point, 4 runs (176 atoms): 613 to 1,022 s each on 16 vCPUs (AMD EPYC, Intel Xeon)."]}